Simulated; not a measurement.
{"formula": "Hf5Co2Ir", "space_group": "I4/mcm", "property": "electric field gradients and quadrupole couplings", "method": {"name": "r²SCAN", "program": "dft", "known_error": "These runs use's own PAW data, which differ from the ground state's."}, "notes": ["The gradients are for atoms at rest. Vzz is the tensor's principal value of largest size. A coupling is the size of eQVzz/h, for the isotope's tabulated quadrupole moment Q (Stone, IAEA, INDC(NDS)-0833, 2021). A site's number counts its element's sites in the structure's order.", "Spin–orbit coupling is left out, which can move the gradients at and beside Hf and Ir. In our tests it moved some heavy elements' by next to nothing, and Bi's in Bi₂Se₃ by over half.", "The remaining notes are on the crystal's structure and ground state.", "r²SCAN puts the magnetic metals Cr, Fe and Co too low in energy beside many of their compounds, so one that has been made can seem unstable, most of all where that element is among its competing phases."], "caution": "Some of these results are doubtful; see the notes after them.", "values": {"sites": {"Hf1": {"Vzz_1e21_V_per_m2": 13.3, "asymmetry": 0.0, "isotope": "177Hf", "quadrupole_coupling_size_MHz": 1081, "highest_NQR_line_MHz": 232}, "Hf2": {"Vzz_1e21_V_per_m2": 14.4, "asymmetry": 0.12, "isotope": "177Hf", "quadrupole_coupling_size_MHz": 1174, "highest_NQR_line_MHz": 251}, "Co": {"Vzz_1e21_V_per_m2": 5.37, "asymmetry": 0.74, "isotope": "59Co", "quadrupole_coupling_size_MHz": 54.6, "highest_NQR_line_MHz": 11.0}, "Ir": {"Vzz_1e21_V_per_m2": -2.07, "asymmetry": 0.0, "Vzz_axis": "along c", "isotope": "191Ir", "quadrupole_coupling_size_MHz": 40.8, "highest_NQR_line_MHz": 20.4}}}, "structure": {"cell": {"a": 6.493, "c": 13.579}, "sites": [["Hf", "4c", 0, 0, 0], ["Hf", "16l", 0.1721, 0.6721, 0.1457], ["Co", "8h", 0.3697, 0.8697, 0], ["Ir", "4a", 0, 0, 0.25]], "relaxed_in": "r²SCAN", "starting_structure": "a calculated one from the Alexandria database"}, "ground_state": {"method": "r²SCAN", "program": "dft", "energy_above_hull_meV_per_atom": 87, "magnetic_order": "none"}, "notes_on_the_results": {"notes": ["At Ir, a coarser mesh of k-points changes the gradient by 10%.", "By Löwdin's projections in the DFT code, Ir's d orbitals hold 7.92 electrons, and dxy + dx²−y² − (dxz + dyz)/2 − dz² is +0.02, with z along the axis of Vzz. These counts move charge from anions to cations, so they compare only between sites with like neighbours, and to about 0.03 electron. A positive imbalance makes Vzz more positive, but uneven p orbitals, which aren't counted, often outweigh it.", "The gradient at Ir is less sure than the known error says.", "At Hf1, Hf2 and Co, a coarser mesh of k-points may change the gradient by up to a quarter, or by 0.04 × 10²¹ V/m² where it is small."]}, "run_times": {"this_property": ["r²SCAN single point with electric field gradients (16 atoms, 800 k-points): 2.7 min on 4 vCPUs (Intel Xeon).", "r²SCAN single point with electric field gradients on a coarser k-mesh as a check (16 atoms, 392 k-points): 2.9 min on 4 vCPUs (Intel Xeon).", "r²SCAN single point (16 atoms, 392 k-points): 28 s on 16 vCPUs (Intel Xeon).", "Together these used 30 vCPU-minutes."]}}